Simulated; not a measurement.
{"series": "Core levels after adsorption of W(CO)6 on hydroxylated amorphous oxides", "what_changes": "the oxide", "about": "These values are gathered from the members' own records, and the series may have further members that aren't given here. A pair of members is compared in the methods that have both. The methods disagree on it if two put it in opposite orders, each by more than any stated margin, and it's otherwise too close to tell if one is within that margin. Signs are counted likewise. A percentage is null where the mean size is within the margin. Agreement between methods doesn't show that they're right.", "quantities": [{"quantity": "W 4f7/2 binding energy from the clean face's vacuum level, in eV", "methods_and_checks": ["Plane-wave PAW DFT in VASP 6.6.1, as the difference of total energies with and without a core hole, corrected on a surface for the hole's periodic images. Each functional takes the same structure, which r²SCAN+rVV10 in our DFT code relaxed, mostly from a learned potential's proposal. Each element's binding energies are tied to one measured line, so the functionals' agreement on their size shows little, and it's their changes between members that test them. The runs have a frozen core, and on our test molecules r²SCAN's 2p shifts of Al, Si, P and S were on average 6 to 7% larger than all-electron PySCF's, by up to 0.6 eV, and some metals' were off by as large a share or more. A small shift whose initial- and final-state parts nearly cancel can be off by a larger one. A member with unlike atoms of an element gives the sort that its note names. Unless the quantity names an element, that atom can be of another element from one member to the next, as the one that binds comes first. Outside metals each face has its own zero, its vacuum level, so a change of binding energy between faces includes that of their potentials, and spectra wouldn't show it as it stands. Members can differ in their site and coverage, and their own records have the known errors."], "members": [{"member": "amorphous Al₂O₃ with 7.2 OH per nm²", "note": "4f7/2 of W in W(CO)6 (which has no bond to the surface), bonded to 6 C; its sort is unchecked against measurements", "r²SCAN": 37.18, "HSE06": 36.92, "PBEsol": 37.07}, {"member": "amorphous SiO₂ with 4.1 OH per nm²", "note": "4f7/2 of W in W(CO)6 (which has no bond to the surface), bonded to 6 C; its sort is unchecked against measurements", "r²SCAN": 37.57, "HSE06": 37.29, "PBEsol": 37.48}, {"member": "amorphous InGaZnO₄ with 6.9 OH per nm²", "note": "4f7/2 of W in W(CO)6 (which has no bond to the surface), bonded to 6 C; its sort is unchecked against measurements", "r²SCAN": 36.92, "HSE06": 36.68, "PBEsol": 36.82}], "agreement": {"margin": 0.1, "all methods": {"on_each_member's_sign": {"agree": 3, "disagree": 0}, "on_each_pair's_order": {"agree": 3, "disagree": 0}}, "HSE06 against r²SCAN": {"on_each_member's_sign": {"agree": 3, "disagree": 0}, "on_each_pair's_order": {"agree": 3, "disagree": 0}, "mean_difference": -0.26, "mean_absolute_difference_as_percent_of_the_mean_size": 0.7, "mean_absolute_difference_in_changes_between_members_as_percent_of_their_mean_size": 6.2}, "PBEsol against r²SCAN": {"on_each_member's_sign": {"agree": 3, "disagree": 0}, "on_each_pair's_order": {"agree": 3, "disagree": 0}, "mean_difference": -0.1, "mean_absolute_difference_as_percent_of_the_mean_size": 0.3, "mean_absolute_difference_in_changes_between_members_as_percent_of_their_mean_size": 3.1}}}, {"quantity": "O 1s binding energy from the clean face's vacuum level, in eV", "methods_and_checks": ["Plane-wave PAW DFT in VASP 6.6.1, as the difference of total energies with and without a core hole, corrected on a surface for the hole's periodic images. Each functional takes the same structure, which r²SCAN+rVV10 in our DFT code relaxed, mostly from a learned potential's proposal. Each element's binding energies are tied to one measured line, so the functionals' agreement on their size shows little, and it's their changes between members that test them. The runs have a frozen core, and on our test molecules r²SCAN's 2p shifts of Al, Si, P and S were on average 6 to 7% larger than all-electron PySCF's, by up to 0.6 eV, and some metals' were off by as large a share or more. A small shift whose initial- and final-state parts nearly cancel can be off by a larger one. A member with unlike atoms of an element gives the sort that its note names. Unless the quantity names an element, that atom can be of another element from one member to the next, as the one that binds comes first. Outside metals each face has its own zero, its vacuum level, so a change of binding energy between faces includes that of their potentials, and spectra wouldn't show it as it stands. Members can differ in their site and coverage, and their own records have the known errors."], "members": [{"member": "amorphous Al₂O₃ with 7.2 OH per nm²", "note": "1s of O in W(CO)6 (which has no bond to the surface), bonded to C; its sort is unchecked against measurements", "r²SCAN": 538.91, "HSE06": 538.93, "PBEsol": 538.84}, {"member": "amorphous SiO₂ with 4.1 OH per nm²", "note": "1s of O in W(CO)6 (which has no bond to the surface), bonded to C; its sort is unchecked against measurements", "r²SCAN": 539.13, "HSE06": 539.12, "PBEsol": 539.1}, {"member": "amorphous InGaZnO₄ with 6.9 OH per nm²", "note": "1s of O in W(CO)6 (which has no bond to the surface), bonded to C; its sort is unchecked against measurements", "r²SCAN": 538.66, "HSE06": 538.71, "PBEsol": 538.58}], "agreement": {"margin": 0.1, "all methods": {"on_each_member's_sign": {"agree": 3, "disagree": 0}, "on_each_pair's_order": {"agree": 3, "disagree": 0}}, "HSE06 against r²SCAN": {"on_each_member's_sign": {"agree": 3, "disagree": 0}, "on_each_pair's_order": {"agree": 3, "disagree": 0}, "mean_difference": 0.02, "mean_absolute_difference_as_percent_of_the_mean_size": 0.0, "mean_absolute_difference_in_changes_between_members_as_percent_of_their_mean_size": 12.8}, "PBEsol against r²SCAN": {"on_each_member's_sign": {"agree": 3, "disagree": 0}, "on_each_pair's_order": {"agree": 3, "disagree": 0}, "mean_difference": -0.06, "mean_absolute_difference_as_percent_of_the_mean_size": 0.0, "mean_absolute_difference_in_changes_between_members_as_percent_of_their_mean_size": 10.6}}}, {"quantity": "C 1s binding energy from the clean face's vacuum level, in eV", "methods_and_checks": ["Plane-wave PAW DFT in VASP 6.6.1, as the difference of total energies with and without a core hole, corrected on a surface for the hole's periodic images. Each functional takes the same structure, which r²SCAN+rVV10 in our DFT code relaxed, mostly from a learned potential's proposal. Each element's binding energies are tied to one measured line, so the functionals' agreement on their size shows little, and it's their changes between members that test them. The runs have a frozen core, and on our test molecules r²SCAN's 2p shifts of Al, Si, P and S were on average 6 to 7% larger than all-electron PySCF's, by up to 0.6 eV, and some metals' were off by as large a share or more. A small shift whose initial- and final-state parts nearly cancel can be off by a larger one. A member with unlike atoms of an element gives the sort that its note names. Unless the quantity names an element, that atom can be of another element from one member to the next, as the one that binds comes first. Outside metals each face has its own zero, its vacuum level, so a change of binding energy between faces includes that of their potentials, and spectra wouldn't show it as it stands. Members can differ in their site and coverage, and their own records have the known errors."], "members": [{"member": "amorphous Al₂O₃ with 7.2 OH per nm²", "note": "1s of C in W(CO)6 (which has no bond to the surface), bonded to O and W; its sort is unchecked against measurements", "r²SCAN": 292.55, "HSE06": 292.93, "PBEsol": 292.48}, {"member": "amorphous SiO₂ with 4.1 OH per nm²", "note": "1s of C in W(CO)6 (which has no bond to the surface), bonded to O and W; its sort is unchecked against measurements", "r²SCAN": 292.77, "HSE06": 293.13, "PBEsol": 292.72}, {"member": "amorphous InGaZnO₄ with 6.9 OH per nm²", "note": "1s of C in W(CO)6 (which has no bond to the surface), bonded to O and W; its sort is unchecked against measurements", "r²SCAN": 292.34, "HSE06": 292.75, "PBEsol": 292.26}], "agreement": {"margin": 0.1, "all methods": {"on_each_member's_sign": {"agree": 3, "disagree": 0}, "on_each_pair's_order": {"agree": 3, "disagree": 0}}, "HSE06 against r²SCAN": {"on_each_member's_sign": {"agree": 3, "disagree": 0}, "on_each_pair's_order": {"agree": 3, "disagree": 0}, "mean_difference": 0.383, "mean_absolute_difference_as_percent_of_the_mean_size": 0.1, "mean_absolute_difference_in_changes_between_members_as_percent_of_their_mean_size": 11.6}, "PBEsol against r²SCAN": {"on_each_member's_sign": {"agree": 3, "disagree": 0}, "on_each_pair's_order": {"agree": 3, "disagree": 0}, "mean_difference": -0.0667, "mean_absolute_difference_as_percent_of_the_mean_size": 0.0, "mean_absolute_difference_in_changes_between_members_as_percent_of_their_mean_size": 7.0}}}]}